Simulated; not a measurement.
{"material": "amorphous SiO₂/largely crystalline HfO₂ with an oxide layer of 75% Al and 25% Te", "family": "dipole layers between amorphous silica and largely crystalline hafnia", "design": {"dopant": "Al", "codopant": "Te", "share": 25}, "added_cations_1e14_per_cm2": {"Al": 5.44, "Te": 1.81}, "method": "Learned potentials made this structure. NEP89 quenched the two films, and PET-MAD relaxed them, and then, with every mass set to 25 u, melted the middle of the stack at 5000 K, held it at 3200 K for 4.5 ps, cooled it to 1400 K in 9 ps and then to 100 K, and relaxed it. r²SCAN at 500 eV (PAW, Γ point, dipole correction) then relaxed it for up to 12 steps, towards 0.12 eV/Å. Atoms tagged 0 stayed where the potentials put them, and those tagged 2 moved as one body. The undoped stacks' and crystalline oxides' values were calculated beforehand in the DFT code, with the same PAW files. A threshold shift is the vacuum step of a blank, which is the same stack with a layer of HfO₂, less this stack's.", "check_against_measurements": "This method missed its check: for six elements, differences between mean shifts were 0.32 V off, where 0.25 was allowed and predicting no change gives 0.44. That supports a large change's direction, and not its size. The other quantities are unchecked. Measured with Al alone, in other stacks: +40 mV for each 10¹⁴/cm² (Suarez-Segovia et al., IEEE Electron Device Letters), and +0.12 V for 0.56 nm of its oxide (Zheng et al., IEEE Transactions on Electron Devices, 2022). No measured shift was compared for Te.", "limits": "There is no silicon channel, gate metal or fixed charge, and the layer was put at the interface by hand. The potentials have no explicit long-range electrostatics. PET-MAD's energies favour large dipoles more than r²SCAN's do, so it probably exaggerates differences between layers. The slab's free faces can set its gap. The melt's height is fixed by an assumed volume for each oxide, which the added thickness mostly repeats.", "note": "This is one small glass. Its step scatters from glass to glass by 0.6 to 1.2 V, depending on the layer, so only the mean of many is a prediction. A state's shares are as the DFT code divides it among the atoms, and another division would give other shares.", "zero_of_the_shifts": "The blank only adds HfO₂ to HfO₂, which should shift nothing, yet its vacuum step lies 0.26 ± 0.05 V from that of the stack with no layer, for an unknown cause. So the zero of these shifts is unsure by about that much, and those from the blank were mostly more negative than the measured ones. This layer's mean shift is negative from the blank and positive from the stack with no layer, so the calculation doesn't show which way it moves a threshold.", "threshold_shift_of_all_cells_V": {"mean": -0.056, "standard_error": 0.079, "cells": 127, "mean_from_the_stack_with_no_layer": 0.21}, "r2SCAN": {"vacuum_step_hafnia_less_silica_eV": -1.096, "slab_gap_eV": 2.925, "highest_filled_state_shares": {"Si": 0.0, "O": 0.95, "Hf": 0.04, "Al": 0.01, "Te": 0.0}, "lowest_empty_state_shares": {"Si": 0.0, "O": 0.45, "Hf": 0.05, "Al": 0.01, "Te": 0.49}, "threshold_shift_V": -0.171, "largest_force_left_eV_per_angstrom": 0.097, "dopants": {"Al": {"effective_coordination_number": 4.08, "oxygen_bond_angstrom": 1.78, "share_of_its_oxygens_on_Si": 0.29, "share_of_its_oxygens_on_Hf": 0.67}, "Te": {"effective_coordination_number": 3.22, "oxygen_bond_angstrom": 1.914, "share_of_its_oxygens_on_Si": 0.14, "share_of_its_oxygens_on_Hf": 0.71}}, "Si_O_Si_bridges": 45, "oxygens_on_one_Si": 6, "O_O_bonds": 0}, "structure_from_the_learned_potentials": {"cell_angstrom": [10.5, 10.5, 29.0], "elements": "Si O Si O O O O O O Si O O Si O O O Si O O O Si O O O Si O O O O O Si O Si Si Si Si Si Si O O O O O Si Si O O O Si O O Si O Si Si O O Si O Si O O O O Si O O O O O Si O O O O Hf O O O O Hf O O Hf O Hf Hf O O O O O Hf O Hf O Hf O Hf Hf Hf O Hf O Hf O Hf O Hf O O Hf O O Hf O Hf O O O O O O Hf Hf Hf Hf O O O O Hf O O O O O O O O O Hf O O O O O O Al O Te Al O O Al O O Al Al Te O O O Al O", "tags": "110101100111101110000000111110101111000111001001001010011001101110010001122221121222121211112112111212122211222112112211121112211222222211112212111111111111111111111", "positions_angstrom": [[9.004, 3.712, 12.103], [5.623, 1.798, 10.986], [9.562, 9.841, 6.541], [9.998, 7.26, 11.812], [8.583, 8.67, 5.933], [10.225, 2.617, 12.044], [1.958, 1.369, 12.105], [3.155, 3.699, 8.096], [9.185, 4.072, 5.836], [3.372, 4.949, 11.57], [2.438, 10.371, 10.104], [0.371, 9.768, 11.662], [7.582, 8.658, 9.661], [2.905, 9.26, 7.829], [3.737, 8.116, 10.193], [6.442, 4.121, 10.194], [2.552, 8.92, 9.388], [1.441, 1.63, 7.532], [7.373, 2.01, 6.016], [2.531, 6.176, 7.546], [7.741, 3.559, 6.467], [5.068, 5.57, 7.826], [2.299, 7.861, 5.606], [6.284, 1.317, 8.287], [1.898, 10.323, 11.639], [1.289, 2.8, 9.831], [9.164, 8.846, 9.868], [4.712, 4.129, 12.125], [6.802, 10.032, 10.049], [8.574, 0.166, 7.558], [6.663, 7.588, 12.273], [7.752, 3.458, 8.123], [3.669, 7.916, 11.828], [7.872, 3.538, 9.682], [6.002, 3.324, 11.537], [6.635, 1.11, 9.874], [7.122, 0.737, 7.031], [2.515, 6.272, 5.928], [0.587, 4.054, 7.552], [2.795, 9.178, 12.42], [3.807, 4.861, 17.455], [3.51, 5.299, 9.989], [2.121, 0.061, 5.628], [1.067, 1.28, 5.963], [8.09, 8.517, 14.653], [4.037, 5.784, 5.452], [10.129, 0.573, 5.629], [1.174, 8.111, 9.785], [3.575, 5.255, 8.38], [0.416, 9.106, 7.053], [8.989, 4.314, 10.559], [7.108, 8.424, 6.632], [7.416, 3.229, 12.448], [5.492, 5.781, 6.266], [1.964, 9.177, 6.503], [6.946, 7.616, 10.691], [5.12, 7.978, 12.532], [1.657, 3.068, 8.268], [7.347, 8.009, 8.192], [1.256, 2.704, 11.459], [9.495, 4.748, 13.222], [6.373, 9.893, 6.473], [3.13, 6.422, 12.222], [2.102, 4.009, 11.943], [10.414, 8.435, 10.811], [0.985, 2.749, 5.254], [1.237, 5.369, 5.38], [8.017, 1.953, 10.103], [6.233, 7.219, 6.0], [6.572, 4.59, 5.94], [0.334, 4.105, 5.951], [7.48, 8.721, 13.17], [6.265, 4.374, 17.915], [2.364, 8.176, 21.926], [0.601, 3.243, 23.741], [4.112, 7.063, 22.212], [5.858, 5.656, 21.727], [0.815, 1.519, 20.124], [4.057, 1.477, 20.04], [7.617, 0.436, 23.678], [5.917, 0.296, 19.613], [4.108, 3.247, 23.739], [0.607, 0.434, 23.683], [4.106, 1.812, 22.214], [3.191, 0.635, 17.727], [0.612, 7.06, 22.219], [9.29, 5.567, 19.637], [7.604, 3.246, 23.737], [0.461, 4.366, 19.871], [7.679, 6.89, 19.967], [2.486, 8.633, 18.822], [4.959, 6.484, 15.198], [9.355, 4.395, 23.314], [6.973, 8.306, 15.837], [5.843, 5.481, 19.594], [2.351, 0.399, 21.729], [9.416, 0.248, 19.628], [4.435, 9.951, 15.464], [5.293, 4.831, 16.164], [2.354, 4.395, 23.314], [2.552, 10.486, 19.685], [5.856, 2.927, 21.919], [0.662, 8.033, 18.369], [4.105, 5.686, 23.68], [0.602, 1.809, 22.212], [4.119, 8.495, 23.741], [7.504, 8.31, 18.199], [0.241, 7.007, 20.068], [5.858, 4.396, 23.308], [7.612, 8.495, 23.739], [5.863, 8.179, 21.917], [5.692, 0.899, 16.25], [4.25, 4.119, 19.779], [9.356, 5.655, 21.733], [2.393, 5.183, 19.336], [7.301, 6.216, 12.758], [9.366, 9.648, 23.31], [9.366, 8.177, 21.925], [7.416, 5.18, 15.746], [9.157, 4.369, 17.831], [7.686, 9.556, 19.762], [0.617, 8.492, 23.746], [6.293, 9.946, 17.684], [3.995, 2.833, 18.195], [7.686, 2.925, 18.459], [7.608, 1.811, 22.208], [5.865, 9.645, 23.309], [7.651, 4.308, 19.966], [0.565, 9.646, 19.71], [5.86, 0.403, 21.727], [7.604, 5.688, 23.686], [7.612, 7.062, 22.213], [4.109, 0.436, 23.682], [2.354, 2.923, 21.929], [9.361, 0.402, 21.722], [2.349, 5.651, 21.731], [9.398, 9.488, 17.764], [9.541, 1.938, 18.468], [5.829, 7.163, 18.302], [3.977, 6.644, 19.958], [0.606, 5.684, 23.691], [2.364, 9.645, 23.314], [7.61, 1.58, 20.07], [9.355, 2.93, 21.92], [3.936, 8.199, 17.0], [4.481, 9.415, 19.778], [9.105, 6.898, 17.645], [1.28, 9.332, 16.513], [5.129, 8.138, 15.702], [7.605, 2.215, 16.399], [9.165, 5.488, 16.196], [0.491, 2.829, 19.008], [10.14, 1.294, 15.9], [9.084, 7.193, 14.627], [3.03, 9.69, 16.658], [9.109, 9.755, 14.958], [5.864, 1.816, 18.223], [4.181, 7.96, 18.744], [10.234, 10.091, 16.286], [8.546, 1.561, 14.852], [2.042, 3.233, 18.327], [1.531, 6.285, 17.951], [4.744, 2.745, 16.11], [9.044, 6.4, 12.971], [6.881, 0.586, 14.685]]}, "structure_after_r2SCAN": {"cell_angstrom": [10.5, 10.5, 29.0], "elements": "Si O Si O O O O O O Si O O Si O O O Si O O O Si O O O Si O O O O O Si O Si Si Si Si Si Si O O O O O Si Si O O O Si O O Si O Si Si O O Si O Si O O O O Si O O O O O Si O O O O Hf O O O O Hf O O Hf O Hf Hf O O O O O Hf O Hf O Hf O Hf Hf Hf O Hf O Hf O Hf O Hf O O Hf O O Hf O Hf O O O O O O Hf Hf Hf Hf O O O O Hf O O O O O O O O O Hf O O O O O O Al O Te Al O O Al O O Al Al Te O O O Al O", "tags": "110101100111101110000000111110101111000111001001001010011001101110010001122221121222121211112112111212122211222112112211121112211222222211112212111111111111111111111", "positions_angstrom": [[9.087, 3.841, 12.05], [5.707, 1.852, 10.996], [9.562, 9.841, 6.541], [10.034, 7.362, 11.778], [8.583, 8.67, 5.933], [10.29, 2.726, 12.045], [2.007, 1.439, 12.106], [3.155, 3.699, 8.096], [9.185, 4.072, 5.836], [3.451, 5.023, 11.568], [2.511, 10.434, 10.092], [0.417, 9.86, 11.598], [7.65, 8.69, 9.647], [2.905, 9.26, 7.829], [3.821, 8.192, 10.196], [6.506, 4.18, 10.181], [2.617, 8.971, 9.399], [1.441, 1.63, 7.532], [7.373, 2.01, 6.016], [2.531, 6.176, 7.546], [7.741, 3.559, 6.467], [5.068, 5.57, 7.826], [2.299, 7.861, 5.606], [6.284, 1.317, 8.287], [1.947, 10.397, 11.617], [1.315, 2.834, 9.838], [9.242, 8.893, 9.773], [4.779, 4.181, 12.109], [6.887, 10.073, 10.037], [8.574, 0.166, 7.558], [6.777, 7.788, 12.361], [7.752, 3.458, 8.123], [3.782, 8.024, 11.834], [7.929, 3.581, 9.667], [6.072, 3.388, 11.522], [6.692, 1.147, 9.868], [7.122, 0.737, 7.031], [2.515, 6.272, 5.928], [0.587, 4.054, 7.552], [2.838, 9.248, 12.405], [4.174, 5.352, 17.474], [3.533, 5.347, 9.983], [2.121, 0.061, 5.628], [1.067, 1.28, 5.963], [8.426, 8.788, 14.662], [4.037, 5.784, 5.452], [10.129, 0.573, 5.629], [1.248, 8.159, 9.791], [3.575, 5.255, 8.38], [0.416, 9.106, 7.053], [9.062, 4.383, 10.493], [7.108, 8.424, 6.632], [7.503, 3.354, 12.418], [5.492, 5.781, 6.266], [1.964, 9.177, 6.503], [7.095, 7.709, 10.775], [5.229, 8.209, 12.518], [1.657, 3.068, 8.268], [7.347, 8.009, 8.192], [1.322, 2.782, 11.462], [9.58, 4.886, 13.151], [6.373, 9.893, 6.473], [3.308, 6.503, 12.235], [2.168, 4.093, 11.94], [10.465, 8.515, 10.765], [0.985, 2.749, 5.254], [1.237, 5.369, 5.38], [8.073, 1.997, 10.086], [6.233, 7.219, 6.0], [6.572, 4.59, 5.94], [0.334, 4.105, 5.951], [7.62, 8.92, 13.248], [6.595, 4.862, 17.992], [2.738, 8.68, 21.963], [0.975, 3.746, 23.778], [4.487, 7.566, 22.25], [6.233, 6.16, 21.764], [1.189, 2.018, 20.157], [4.43, 1.984, 20.082], [7.991, 0.94, 23.715], [6.289, 0.791, 19.661], [4.483, 3.75, 23.776], [0.982, 0.937, 23.721], [4.481, 2.315, 22.251], [3.552, 1.134, 17.77], [0.987, 7.563, 22.256], [9.68, 6.075, 19.689], [7.979, 3.749, 23.774], [0.834, 4.852, 19.937], [8.074, 7.403, 19.979], [2.854, 9.131, 18.893], [5.358, 6.988, 15.273], [9.73, 4.899, 23.351], [7.359, 8.738, 15.92], [6.203, 5.995, 19.64], [2.726, 0.903, 21.766], [9.79, 0.744, 19.649], [4.853, 10.451, 15.511], [5.666, 5.307, 16.204], [2.729, 4.898, 23.351], [2.919, 10.992, 19.729], [6.231, 3.431, 21.956], [1.052, 8.548, 18.393], [4.48, 6.19, 23.717], [0.977, 2.313, 22.249], [4.494, 8.998, 23.778], [7.886, 8.805, 18.23], [0.621, 7.511, 20.1], [6.232, 4.9, 23.345], [7.987, 8.999, 23.776], [6.238, 8.683, 21.954], [6.107, 1.381, 16.306], [4.61, 4.632, 19.82], [9.73, 6.159, 21.77], [2.755, 5.683, 19.395], [7.356, 6.396, 12.874], [9.74, 10.151, 23.347], [9.741, 8.681, 21.963], [7.807, 5.536, 15.841], [9.537, 4.868, 17.909], [8.059, 10.067, 19.786], [0.992, 8.996, 23.783], [6.652, 10.433, 17.718], [4.371, 3.34, 18.235], [8.047, 3.448, 18.545], [7.982, 2.315, 22.245], [6.24, 10.148, 23.346], [8.021, 4.824, 20.032], [0.928, 10.147, 19.742], [6.235, 0.906, 21.764], [7.978, 6.192, 23.723], [7.987, 7.566, 22.25], [4.484, 0.94, 23.72], [2.728, 3.427, 21.966], [9.736, 0.906, 21.76], [2.724, 6.155, 21.768], [9.76, 9.972, 17.781], [9.917, 2.443, 18.497], [6.188, 7.678, 18.353], [4.342, 7.15, 19.997], [0.981, 6.188, 23.728], [2.739, 10.148, 23.352], [7.981, 2.084, 20.114], [9.729, 3.433, 21.958], [4.291, 8.72, 17.053], [4.85, 9.92, 19.828], [9.477, 7.383, 17.602], [1.65, 9.841, 16.544], [5.52, 8.633, 15.801], [7.948, 2.76, 16.504], [9.55, 5.932, 16.242], [0.865, 3.331, 19.053], [10.384, 1.652, 15.805], [9.279, 7.356, 14.583], [3.4, 10.21, 16.685], [9.582, 9.845, 14.916], [6.23, 2.3, 18.268], [4.544, 8.472, 18.794], [10.538, 10.449, 16.213], [8.86, 2.279, 14.923], [2.414, 3.741, 18.38], [1.892, 6.78, 18.003], [5.145, 3.213, 16.149], [9.107, 6.533, 12.974], [7.438, 1.039, 14.794]]}, "run_times": ["melt and quench of 2 cells with the learned potential PET-MAD, 64 runs (165 atoms): 1,908 to 4,987 s each on 4 vCPUs (AMD EPYC, Intel Xeon).", "r²SCAN relaxation, 128 runs (165 atoms): 108 to 736 s each on 16 vCPUs (AMD EPYC, Intel Xeon).", "HSE06 single point, 4 runs (165 atoms): 373 to 729 s each on 16 vCPUs (AMD EPYC, Intel Xeon)."]}